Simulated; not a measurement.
{"formula": "CsRbMgPb", "space_group": "Ama2", "property": "effective masses", "method": {"name": "r²SCAN without spin–orbit coupling or phonons, as the bare bands' conductivity masses, averaged over each edge's carriers at 300 K", "program": "The DFT code and BoltzTraP2 26.3.1", "known_error": "In our tests against HSE06 with spin–orbit coupling, r²SCAN's mean masses were 8% off for the electrons of 12 semiconductors and 13% off for the holes of nine, which were mostly too light."}, "notes": ["A carrier's mass is the harmonic mean over directions.", "The distance to the next band is the least at one k-point, among the states within 0.1 eV of the edge.", "Spin–orbit coupling on its heavy atoms can change the masses markedly.", "Coordinates of k are in the reciprocal axes of the conventional cell.", "The remaining notes are on the crystal's structure and ground state.", "The ground state's two gaps alone don't show whether spin–orbit coupling has inverted the bands.", "Without spin–orbit coupling, the gap in r²SCAN of a compound of Pb, Bi or Po can be far wider than the real one, as it is in PbTe and Bi₂Te₃.", "With spin–orbit coupling a gap in r²SCAN is usually too narrow, unless the bands are inverted, so it needn't be nearer the real one than the gap without."], "caution": "Some of these results are doubtful; see the notes after them.", "structure": {"cell": {"a": 6.882, "b": 9.116, "c": 11.94}, "sites": [["Cs", "4b", 0.25, 0.1367, 0], ["Rb", "4b", 0.25, 0.1376, 0.3381], ["Mg", "4a", 0, 0, 0.6707], ["Pb", "4b", 0.25, 0.2471, 0.6649]], "relaxed_in": "r²SCAN", "starting_structure": "a calculated one from the Open Quantum Materials Database"}, "values": {"electron_mass_mₑ": 0.14, "electron_masses_by_direction_mₑ": {"along a": 0.12, "along c": 0.14, "along b": 0.16}, "electron_density_of_states_mass_mₑ": 0.13, "effective_density_of_conduction_states_at_300_K_per_cm3": 1.2e+18, "conduction_bottom_at": "Γ", "distance_to_the_next_conduction_band_eV": 0.24, "hole_mass_mₑ": 2.0, "hole_masses_by_direction_mₑ": {"along c": 1.2, "along a": 2.3, "along b": 4.8}, "hole_density_of_states_mass_mₑ": 3.5, "effective_density_of_valence_states_at_300_K_per_cm3": 1.7e+20, "valence_top_at": "zone-boundary point k = (0, 0, 1)", "distance_to_the_next_valence_band_eV": 0.08}, "ground_state": {"method": "r²SCAN", "program": "dft", "energy_above_hull_meV_per_atom": 4, "magnetic_order": "none"}, "notes_on_the_results": {"notes": ["Spin–orbit coupling may invert these bands, which would make these masses false."]}, "run_times": {"this_property": ["r²SCAN single point with band energies, 2 runs (8 atoms, 72 k-points): 24 s (bands at 32 k-points) and 48 s (bands at 63 k-points) on 4 vCPUs (Intel Xeon).", "r²SCAN single point with band energies, 4 runs (8 atoms, 72 k-points): from 8 s (bands at 208 k-points) to 41 s (bands at 320 k-points) on 16 vCPUs, summing to 1.9 min.", "BoltzTraP2, band interpolation and Boltzmann transport (8 atoms, 6 bands, 522 irreducible k-points): 17 s on 4 vCPUs (AMD EPYC).", "Together these used 37 vCPU-minutes."]}}